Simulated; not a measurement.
{"material": "amorphous Si₁₁Se₈₉", "family": "infrared chalcogenide glasses", "design": {"base": "Se", "second": "Si", "second_percent": 11, "third": null, "third_percent": 0, "fourth": null, "fourth_percent": 0}, "nominal_atomic_percent": {"Se": 89.0, "Si": 11.0}, "method": "One cell of this glass, which learned potentials quenched from the melt and DFT then relaxed. One cell's values scatter about the glass's. The melts were cooled under a load, which was chosen to bring six trial glasses near their measured densities. So fast a quench leaves more disorder than a real glass has, and the composition may really crystallise or unmix. VASP then calculated the cells in r²SCAN+rVV10 at one k-point, without spin. A cell counts as relaxed if no force is over 0.15 eV/Å. A learned potential proposes how the ions follow a strain or a field, and directions in which it slides are pinned. That can leave one cell's modulus a fifth too high. The moduli are Voigt's averages, an upper bound. Neighbours are counted within 0.4 Å of the sum of their covalent radii but not across four-membered rings, and their means are over the atoms. The mean bond length averages each kind of bond's median. The formation energy is from the elements' crystals and molecules, whose runs had their own cutoff and k-meshes, with no correction. The electrons' responses are plain r²SCAN's. The spectrum is of independent electrons on a finer mesh, with the empty bands raised by HSE06's shift. Tauc's line is fitted where α is 100,000 to 400,000 per cm. The index is at 1550 nm, from that spectrum alone. The index leaves out the defects' absorption, below the Tauc gap or under 0.25 eV in r²SCAN. A nearly gapless cell's index can be a fifth from the others'.", "check_against_measurements": {"summary": "Against measurements on chalcogenide films and glasses, this method's mean error, and its root-mean-square error in a change, were: density 3% low and 4% (32 cases, and 1 with no value); Young's modulus 14% low and 20% (32 cases); index 7% high and 11% (18 cases); dielectric constant κ 4% high and 24% (8 cases, and 2 with no value); Tauc gap 22% low and 29% (27 cases). Over amorphous materials of all sorts, they were 1% high and 2% for 50 bond lengths, and 1% high and 13% for 53 coordination numbers. Between like materials the Tauc gap did no better than predicting no change. There were too few cases to judge dielectric constant κ. No formation energy or thermal conductivity was compared.", "properties": {"density": {"bar": "met", "least_change_taken_as_resolved": "10%"}, "Young's modulus": {"bar": "missed, with an error in a change of 20%, against a bar of 13% and 44% for predicting no change", "least_change_taken_as_resolved": "22%"}, "refractive index": {"bar": "missed, with an error in a change of 11%, against a bar of 3.5% and 22% for predicting no change", "least_change_taken_as_resolved": "13%"}, "mean bond length": {"bar": "missed, with an error in a change of 2.7% among films, against a bar of 2% and 22% for predicting no change", "least_change_taken_as_resolved": "4%"}, "mean coordination number": {"bar": "missed, with an error in a change of 13% (15% among films), against a bar of 10% and 69% for predicting no change", "least_change_taken_as_resolved": "17%"}}, "failed": {"Tauc gap, between like materials": "an error in a change of 29%, against a bar of 9% and 24% for predicting no change"}}, "atoms_in_the_cell": {"Se": 89, "Si": 11}, "density_g_per_cm3": 3.96, "youngs_modulus_gpa": 12.085, "mean_coordination": 2.22, "mean_bond_length_angstrom": 2.338, "formation_energy_ev_per_atom": -0.069, "bulk_modulus_gpa": 10.593, "shear_modulus_gpa": 4.613, "failures": [], "structure_from_the_learned_potential": {"cubic_cell_side_angstrom": 14.549, "positions_angstrom": {"Se": [[0.754, 7.225, 0.373], [8.826, 13.509, 0.521], [6.601, 5.573, 5.11], [14.189, 8.895, 9.43], [7.991, 6.838, 3.758], [0.986, 10.174, 1.73], [6.909, 3.365, 0.246], [12.975, 6.281, 3.578], [2.621, 6.896, 3.165], [2.129, 12.518, 4.457], [13.781, 10.311, 6.145], [3.209, 12.534, 11.326], [7.682, 10.54, 9.158], [12.312, 3.461, 6.139], [0.221, 0.975, 13.712], [2.086, 10.516, 14.204], [6.126, 1.346, 1.185], [14.453, 3.331, 13.588], [2.004, 2.109, 7.542], [8.022, 0.367, 2.208], [6.853, 12.135, 12.169], [0.558, 12.288, 2.562], [7.887, 13.763, 7.561], [0.841, 5.396, 6.214], [13.538, 11.371, 12.138], [4.364, 10.029, 14.306], [0.026, 0.545, 3.792], [7.421, 6.736, 11.273], [9.437, 10.907, 5.472], [3.117, 5.189, 8.434], [4.429, 4.335, 11.882], [10.735, 9.265, 4.262], [0.931, 3.039, 5.686], [14.062, 6.436, 13.101], [2.72, 7.584, 8.638], [6.865, 10.518, 2.688], [14.193, 4.387, 2.708], [5.545, 0.417, 10.297], [5.477, 12.369, 2.737], [5.376, 4.211, 3.587], [12.196, 7.063, 7.147], [10.067, 4.265, 5.902], [2.103, 0.662, 0.551], [0.775, 8.544, 5.557], [11.119, 10.994, 9.166], [9.188, 7.21, 14.067], [6.41, 13.89, 5.68], [10.581, 6.513, 1.453], [5.441, 7.379, 10.028], [11.337, 8.096, 11.288], [3.799, 13.529, 13.387], [3.789, 11.084, 3.915], [5.854, 6.947, 1.112], [10.295, 4.879, 9.649], [1.123, 6.031, 11.406], [7.358, 10.043, 4.955], [9.925, 10.973, 13.118], [12.395, 1.24, 3.034], [3.084, 4.252, 0.877], [4.389, 14.275, 6.682], [9.77, 2.432, 12.542], [2.888, 8.732, 6.576], [0.245, 13.36, 8.516], [9.42, 0.872, 6.973], [7.213, 9.926, 11.347], [13.315, 1.197, 10.488], [7.419, 3.063, 12.553], [0.721, 14.499, 10.65], [9.153, 5.119, 2.512], [12.306, 9.128, 0.311], [1.515, 1.841, 2.552], [9.704, 1.591, 10.344], [9.423, 13.836, 10.529], [11.238, 13.998, 3.931], [2.865, 2.648, 11.214], [10.836, 14.37, 14.266], [12.399, 12.876, 0.782], [5.499, 11.401, 8.672], [13.985, 3.378, 9.818], [1.878, 11.748, 8.294], [6.709, 4.035, 8.859], [8.508, 7.151, 7.655], [12.719, 10.463, 4.072], [4.589, 7.728, 13.823], [4.26, 2.123, 6.983], [11.319, 14.214, 6.284], [5.617, 0.53, 12.666], [11.559, 13.251, 9.529], [1.5, 10.177, 10.028]], "Si": [[5.357, 12.708, 10.543], [8.185, 5.698, 9.406], [10.62, 8.805, 13.347], [13.181, 5.536, 5.767], [4.94, 5.169, 9.786], [0.887, 3.772, 11.545], [10.34, 5.803, 7.539], [4.296, 5.683, 2.208], [12.541, 9.944, 10.657], [12.062, 11.175, 13.876], [1.408, 5.552, 1.762]]}}, "structure_relaxed_by_dft": {"cubic_cell_side_angstrom": 14.544, "positions_angstrom": {"Se": [[0.999, 7.396, 0.117], [8.532, 13.488, 0.178], [7.159, 6.024, 4.61], [14.066, 8.834, 9.898], [8.833, 6.734, 3.173], [0.854, 10.307, 1.602], [7.264, 3.389, 0.051], [12.982, 6.706, 3.631], [2.764, 7.183, 3.095], [2.323, 12.399, 4.303], [14.081, 10.709, 6.393], [3.355, 12.518, 11.451], [7.445, 10.777, 8.435], [12.392, 3.688, 5.971], [0.364, 0.91, 14.03], [2.129, 10.708, 14.168], [6.182, 1.498, 0.991], [14.429, 3.223, 13.831], [1.633, 2.399, 7.616], [7.892, 0.29, 2.023], [7.154, 12.202, 11.653], [0.652, 12.43, 2.494], [7.699, 13.892, 7.008], [0.865, 5.729, 6.17], [12.744, 11.251, 12.482], [4.396, 10.207, 14.416], [0.173, 0.6, 4.03], [7.329, 6.664, 11.398], [9.55, 11.379, 5.492], [2.919, 5.315, 8.585], [4.296, 4.315, 11.958], [10.935, 9.647, 4.517], [0.831, 3.381, 5.643], [13.976, 6.502, 13.16], [2.627, 7.68, 8.857], [7.185, 10.629, 2.667], [14.124, 4.85, 2.652], [5.437, 0.426, 10.015], [5.583, 12.295, 2.602], [5.668, 4.545, 3.48], [12.128, 7.201, 7.283], [10.1, 4.419, 5.89], [2.297, 0.784, 0.835], [0.885, 8.806, 5.726], [11.021, 10.746, 9.08], [9.314, 6.082, 13.764], [5.857, 14.015, 5.555], [10.96, 5.135, 0.683], [5.384, 7.449, 10.174], [11.063, 7.847, 11.338], [4.04, 13.731, 13.347], [3.842, 10.894, 3.566], [5.948, 7.005, 0.937], [10.169, 4.751, 9.631], [0.81, 5.861, 11.339], [7.585, 10.262, 4.971], [9.242, 10.115, 13.759], [12.628, 1.14, 2.949], [3.045, 4.375, 1.01], [4.124, 14.421, 7.057], [10.151, 2.123, 12.414], [2.958, 8.804, 6.802], [0.807, 13.62, 8.615], [8.874, 1.391, 6.598], [7.642, 10.1, 10.646], [13.254, 0.795, 10.855], [7.867, 2.904, 12.407], [0.872, 14.374, 10.881], [9.803, 4.607, 2.597], [11.98, 8.49, 0.521], [1.65, 1.947, 2.788], [9.856, 1.329, 10.185], [9.857, 13.552, 10.193], [11.292, 14.203, 4.128], [2.77, 2.597, 11.293], [10.763, 13.921, 14.364], [11.815, 12.251, 1.207], [5.103, 11.28, 8.544], [13.698, 3.017, 10.157], [1.886, 11.517, 8.692], [6.521, 4.106, 8.869], [8.452, 7.214, 7.8], [12.943, 10.8, 4.329], [4.749, 7.987, 13.713], [3.921, 2.258, 7.171], [10.986, 0.444, 6.346], [5.841, 0.55, 12.35], [12.028, 12.863, 9.24], [1.207, 10.298, 10.577]], "Si": [[5.357, 12.707, 10.318], [8.08, 5.675, 9.48], [10.349, 8.114, 13.501], [13.175, 5.831, 5.771], [4.798, 5.248, 9.907], [0.738, 3.614, 11.72], [10.292, 5.878, 7.622], [4.377, 5.869, 2.135], [12.172, 9.786, 10.831], [11.447, 10.58, 14.257], [1.456, 5.874, 1.745]]}}, "run_times": ["melt and quench on a learned NEP in LAMMPS, and an anneal on PET-MAD-S 1.6, 6 runs (100 atoms): 1,051 to 1,224 s each on 4 vCPUs (AMD EPYC).", "r²SCAN+rVV10 relaxation in VASP, 6 runs (100 atoms): 1,318 to 1,938 s each on 16 vCPUs (AMD EPYC).", "r²SCAN response to a field in VASP, 4 runs (100 atoms): 1,537 to 2,838 s each on 16 vCPUs (AMD EPYC).", "r²SCAN+rVV10 force constants in VASP, 4 runs (100 atoms): 404 to 847 s each on 16 vCPUs (AMD EPYC, Intel Xeon).", "r²SCAN+rVV10 elastic constants in VASP, 6 runs (100 atoms): 848 to 1,356 s each on 16 vCPUs (AMD EPYC, Intel Xeon).", "HSE06 levels in VASP, 4 runs (100 atoms): 176 to 279 s each on 16 vCPUs (AMD EPYC).", "r²SCAN optical spectrum in VASP, 4 runs (100 atoms): 420 to 645 s each on 16 vCPUs (AMD EPYC, Intel Xeon)."]}